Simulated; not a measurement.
{"material": "amorphous SiO₂/largely crystalline HfO₂ with an oxide layer of 75% Sc and 25% La", "family": "dipole layers between amorphous silica and largely crystalline hafnia", "design": {"dopant": "La", "codopant": "Sc", "share": 75}, "added_cations_1e14_per_cm2": {"La": 1.81, "Sc": 5.44}, "method": "Learned potentials made this structure. NEP89 quenched the two films, and PET-MAD relaxed them, and then, with every mass set to 25 u, melted the middle of the stack at 5000 K, held it at 3200 K for 4.5 ps, cooled it to 1400 K in 9 ps and then to 100 K, and relaxed it. r²SCAN at 500 eV (PAW, Γ point, dipole correction) then relaxed it for up to 12 steps, towards 0.12 eV/Å. Atoms tagged 0 stayed where the potentials put them, and those tagged 2 moved as one body. The undoped stacks' and crystalline oxides' values were calculated beforehand in the DFT code, with the same PAW files. A threshold shift is the vacuum step of a blank, which is the same stack with a layer of HfO₂, less this stack's.", "check_against_measurements": "This method missed its check: for six elements, differences between mean shifts were 0.32 V off, where 0.25 was allowed and predicting no change gives 0.44. That supports a large change's direction, and not its size. The other quantities are unchecked. Measured with Sc alone, in other stacks: −0.05 V for a whole film of its oxide, with fixed charge taken out (Adachi et al., ECS Transactions 11(4), 157, 2007).", "limits": "There is no silicon channel, gate metal or fixed charge, and the layer was put at the interface by hand. The potentials have no explicit long-range electrostatics. PET-MAD's energies favour large dipoles more than r²SCAN's do, so it probably exaggerates differences between layers. The slab's free faces can set its gap. The melt's height is fixed by an assumed volume for each oxide, which the added thickness mostly repeats.", "note": "This is one small glass. Its step scatters from glass to glass by 0.6 to 1.2 V, depending on the layer, so only the mean of many is a prediction. A state's shares are as the DFT code divides it among the atoms, and another division would give other shares.", "zero_of_the_shifts": "The blank only adds HfO₂ to HfO₂, which should shift nothing, yet its vacuum step lies 0.26 ± 0.05 V from that of the stack with no layer, for an unknown cause. So the zero of these shifts is unsure by about that much, and those from the blank were mostly more negative than the measured ones.", "threshold_shift_of_all_cells_V": {"mean": -0.344, "standard_error": 0.061, "cells": 128, "mean_from_the_stack_with_no_layer": -0.079}, "r2SCAN": {"vacuum_step_hafnia_less_silica_eV": -1.333, "slab_gap_eV": 4.508, "highest_filled_state_shares": {"O": 0.89, "Si": 0.0, "Hf": 0.01, "Sc": 0.05, "La": 0.05}, "lowest_empty_state_shares": {"O": 0.4, "Si": 0.0, "Hf": 0.58, "Sc": 0.02, "La": 0.0}, "threshold_shift_V": 0.043, "largest_force_left_eV_per_angstrom": 0.29, "dopants": {"La": {"effective_coordination_number": 4.65, "oxygen_bond_angstrom": 2.385, "share_of_its_oxygens_on_Si": 0.3, "share_of_its_oxygens_on_Hf": 0.3}, "Sc": {"effective_coordination_number": 4.98, "oxygen_bond_angstrom": 2.079, "share_of_its_oxygens_on_Si": 0.13, "share_of_its_oxygens_on_Hf": 0.7}}, "Si_O_Si_bridges": 45, "oxygens_on_one_Si": 6, "O_O_bonds": 0}, "structure_from_the_learned_potentials": {"cell_angstrom": [10.5, 10.5, 29.0], "elements": "O O O Si O Si Si Si Si O O O Si O O Si O O Si O Si O O Si O Si O Si O Si O O O O O Si O O Si O Si O O O O O O Si O O O O O O O Si O Si Si Si Si O Si O O O O O Si O O O O Hf O Hf Hf O O O O O O O O O Hf Hf O O O Hf O Hf O O O O Hf O Hf O O O Hf O Hf Hf O O O O Hf Hf Hf O Hf Hf O Hf O O O Hf Hf Hf O O O Hf O Hf O O O O O O O O Hf O O O Sc O O O O Sc O La Sc Sc La O O O O Sc O O Sc O", "tags": "10100111100101111100001100001000111111010101001000010001111010110101010022122122122221112121112222212211211121221221111211112212122111212111122211111111111111111111", "positions_angstrom": [[3.035, 5.385, 10.168], [8.64, 5.703, 7.594], [2.066, 9.834, 9.349], [5.654, 4.928, 6.784], [6.681, 10.021, 8.893], [6.142, 1.027, 9.158], [3.09, 5.959, 14.347], [2.983, 6.394, 11.458], [1.709, 4.835, 9.349], [6.353, 4.644, 8.23], [8.553, 8.902, 7.475], [4.645, 5.903, 14.74], [1.719, 0.686, 8.575], [6.289, 8.82, 11.591], [6.921, 6.195, 11.452], [8.569, 1.145, 10.828], [4.776, 1.098, 10.1], [10.004, 1.867, 11.344], [2.967, 1.622, 6.005], [2.766, 3.223, 5.694], [8.082, 9.222, 8.973], [2.188, 3.916, 8.063], [8.032, 7.888, 9.878], [1.009, 2.396, 10.904], [8.873, 7.211, 5.446], [7.969, 4.474, 8.44], [9.904, 9.843, 5.434], [2.728, 4.519, 6.648], [8.647, 4.59, 12.728], [0.227, 0.651, 5.975], [0.451, 7.987, 6.816], [4.494, 1.259, 5.512], [6.473, 3.609, 11.634], [8.953, 10.269, 10.01], [8.346, 4.518, 10.001], [2.757, 8.374, 9.416], [1.19, 1.838, 9.459], [1.833, 8.674, 16.611], [8.563, 2.838, 6.052], [2.43, 1.787, 11.625], [8.208, 5.837, 6.023], [7.428, 1.797, 9.81], [2.876, 1.287, 7.6], [4.938, 1.756, 12.608], [8.455, 3.114, 7.666], [5.592, 3.574, 5.918], [2.231, 5.23, 15.567], [9.53, 8.482, 6.262], [0.432, 0.506, 7.591], [6.58, 5.996, 5.976], [1.726, 0.815, 5.313], [2.089, 7.602, 10.716], [4.114, 5.325, 6.909], [0.811, 6.047, 8.602], [7.326, 1.817, 5.637], [7.504, 7.708, 11.425], [3.881, 9.99, 12.005], [3.949, 1.098, 11.514], [4.719, 8.697, 11.339], [1.43, 6.865, 7.35], [6.476, 2.338, 12.638], [1.761, 5.754, 6.199], [7.647, 4.739, 11.485], [0.963, 3.999, 10.562], [8.563, 4.352, 5.367], [4.249, 7.29, 11.993], [5.712, 1.647, 7.751], [4.322, 8.622, 9.771], [5.797, 2.002, 6.18], [8.486, 7.943, 12.656], [2.737, 7.598, 7.98], [9.898, 2.016, 5.671], [8.2, 3.084, 21.873], [9.674, 10.083, 23.258], [1.174, 0.156, 18.03], [9.676, 3.083, 23.258], [1.837, 8.333, 22.155], [6.848, 8.301, 20.005], [0.47, 4.831, 23.626], [2.95, 6.583, 21.87], [9.497, 4.832, 19.722], [5.671, 6.585, 21.676], [8.529, 1.334, 23.686], [3.278, 4.833, 23.684], [8.198, 6.586, 21.874], [9.886, 5.89, 15.075], [5.37, 3.112, 19.574], [2.862, 8.27, 18.302], [0.469, 8.334, 23.628], [9.204, 6.624, 17.915], [5.67, 10.083, 21.677], [5.311, 10.091, 19.615], [4.184, 4.828, 19.708], [0.058, 6.529, 19.515], [0.423, 3.082, 21.67], [5.718, 1.333, 23.633], [2.952, 3.083, 21.87], [8.529, 8.335, 23.687], [4.424, 3.082, 23.26], [4.251, 1.396, 19.844], [7.087, 1.334, 22.162], [3.276, 1.334, 23.683], [3.988, 3.087, 17.848], [1.571, 1.414, 20.088], [7.089, 4.834, 22.16], [2.682, 5.504, 12.791], [5.394, 6.52, 19.594], [0.059, 10.126, 19.597], [0.421, 10.082, 21.671], [6.738, 4.811, 19.962], [0.421, 6.584, 21.671], [8.53, 4.836, 23.686], [8.027, 8.249, 18.296], [7.085, 8.335, 22.163], [1.839, 4.832, 22.155], [9.496, 1.329, 19.785], [2.748, 4.769, 18.232], [2.746, 1.439, 18.445], [1.562, 4.878, 19.949], [4.421, 10.083, 23.261], [1.567, 8.367, 19.859], [6.782, 2.801, 14.14], [3.997, 6.557, 17.824], [0.952, 6.896, 15.857], [1.838, 1.334, 22.154], [9.674, 6.584, 23.258], [9.52, 8.332, 19.754], [5.718, 4.833, 23.63], [1.477, 3.126, 18.048], [4.422, 6.582, 23.26], [5.673, 3.082, 21.676], [8.021, 1.366, 18.277], [2.355, 7.438, 14.419], [6.587, 9.985, 18.041], [3.276, 8.333, 23.682], [7.387, 8.148, 15.947], [0.469, 1.334, 23.626], [4.327, 8.269, 19.795], [9.172, 10.028, 17.87], [7.568, 1.247, 16.243], [0.065, 3.118, 19.517], [2.949, 10.084, 21.871], [8.198, 10.084, 21.874], [5.717, 8.333, 23.635], [0.284, 10.078, 16.307], [6.603, 2.926, 18.024], [3.739, 10.121, 18.171], [9.194, 3.026, 17.908], [1.392, 6.435, 17.895], [5.589, 6.888, 16.185], [6.616, 6.63, 18.008], [3.177, 9.868, 14.744], [7.98, 4.802, 18.13], [6.03, 2.592, 16.008], [8.971, 3.748, 14.799], [4.942, 0.924, 15.613], [7.653, 1.225, 12.215], [4.79, 8.648, 15.931], [6.788, 1.28, 19.991], [6.32, 10.031, 16.056], [7.389, 4.576, 16.145], [10.186, 8.469, 15.261], [8.718, 7.446, 14.536], [1.396, 0.581, 15.15]]}, "structure_after_r2SCAN": {"cell_angstrom": [10.5, 10.5, 29.0], "elements": "O O O Si O Si Si Si Si O O O Si O O Si O O Si O Si O O Si O Si O Si O Si O O O O O Si O O Si O Si O O O O O O Si O O O O O O O Si O Si Si Si Si O Si O O O O O Si O O O O Hf O Hf Hf O O O O O O O O O Hf Hf O O O Hf O Hf O O O O Hf O Hf O O O Hf O Hf Hf O O O O Hf Hf Hf O Hf Hf O Hf O O O Hf Hf Hf O O O Hf O Hf O O O O O O O O Hf O O O Sc O O O O Sc O La Sc Sc La O O O O Sc O O Sc O", "tags": "10100111100101111100001100001000111111010101001000010001111010110101010022122122122221112121112222212211211121221221111211112212122111212111122211111111111111111111", "positions_angstrom": [[3.045, 5.386, 10.143], [8.64, 5.703, 7.594], [2.055, 9.836, 9.349], [5.654, 4.928, 6.784], [6.681, 10.021, 8.893], [6.161, 1.032, 9.141], [3.161, 6.152, 14.25], [3.003, 6.403, 11.424], [1.71, 4.838, 9.344], [6.353, 4.644, 8.23], [8.553, 8.902, 7.475], [4.699, 6.037, 14.691], [1.719, 0.686, 8.575], [6.289, 8.875, 11.566], [6.894, 6.236, 11.388], [8.545, 1.19, 10.849], [4.771, 1.125, 10.029], [9.994, 1.884, 11.335], [2.967, 1.622, 6.005], [2.766, 3.223, 5.694], [8.082, 9.222, 8.973], [2.188, 3.916, 8.063], [8.075, 7.921, 9.92], [0.992, 2.405, 10.895], [8.873, 7.211, 5.446], [7.969, 4.474, 8.44], [9.904, 9.843, 5.434], [2.728, 4.519, 6.648], [8.648, 4.571, 12.579], [0.227, 0.651, 5.975], [0.451, 7.987, 6.816], [4.494, 1.259, 5.512], [6.412, 3.693, 11.404], [8.923, 10.299, 10.047], [8.409, 4.555, 9.963], [2.762, 8.385, 9.402], [1.194, 1.844, 9.453], [1.911, 9.249, 16.077], [8.563, 2.838, 6.052], [2.425, 1.787, 11.609], [8.208, 5.837, 6.023], [7.429, 1.815, 9.795], [2.876, 1.287, 7.6], [4.918, 1.82, 12.52], [8.455, 3.114, 7.666], [5.592, 3.574, 5.918], [2.313, 5.598, 15.572], [9.53, 8.482, 6.262], [0.432, 0.506, 7.591], [6.58, 5.996, 5.976], [1.726, 0.815, 5.313], [2.105, 7.613, 10.701], [4.114, 5.325, 6.909], [0.811, 6.047, 8.602], [7.326, 1.817, 5.637], [7.496, 7.738, 11.456], [3.887, 10.037, 11.914], [3.952, 1.138, 11.418], [4.728, 8.719, 11.294], [1.43, 6.865, 7.35], [6.404, 2.545, 12.529], [1.761, 5.754, 6.199], [7.624, 4.794, 11.38], [0.972, 4.004, 10.563], [8.563, 4.352, 5.367], [4.287, 7.291, 11.914], [5.712, 1.647, 7.751], [4.329, 8.65, 9.728], [5.797, 2.002, 6.18], [8.367, 7.922, 12.77], [2.737, 7.598, 7.98], [9.898, 2.016, 5.671], [8.016, 3.768, 21.466], [9.49, 10.768, 22.85], [1.199, 0.511, 17.708], [9.492, 3.768, 22.85], [1.653, 9.017, 21.747], [6.649, 9.031, 19.618], [0.286, 5.516, 23.218], [2.766, 7.267, 21.463], [9.337, 5.51, 19.321], [5.487, 7.269, 21.269], [8.345, 2.019, 23.279], [3.094, 5.518, 23.277], [8.014, 7.271, 21.467], [10.09, 6.153, 14.847], [5.26, 3.79, 19.135], [2.681, 8.993, 17.957], [0.285, 9.018, 23.221], [9.085, 7.329, 17.56], [5.486, 10.768, 21.269], [5.186, 10.747, 19.201], [4.041, 5.464, 19.202], [-0.07, 7.216, 19.136], [0.239, 3.767, 21.262], [5.534, 2.017, 23.226], [2.768, 3.768, 21.462], [8.345, 9.02, 23.279], [4.24, 3.766, 22.853], [4.098, 2.07, 19.423], [6.903, 2.019, 21.754], [3.093, 2.018, 23.276], [3.907, 3.66, 17.349], [1.406, 2.056, 19.656], [6.905, 5.519, 21.753], [2.726, 5.519, 12.772], [5.186, 7.203, 19.204], [-0.096, 10.797, 19.213], [0.237, 10.766, 21.264], [6.574, 5.483, 19.585], [0.237, 7.268, 21.264], [8.346, 5.52, 23.278], [7.889, 8.96, 17.933], [6.901, 9.019, 21.756], [1.655, 5.516, 21.747], [9.362, 2.039, 19.334], [2.613, 5.393, 17.72], [2.628, 2.04, 18.039], [1.393, 5.524, 19.519], [4.237, 10.767, 22.854], [1.389, 8.998, 19.531], [6.516, 3.3, 13.943], [3.894, 7.321, 17.423], [1.007, 7.404, 15.481], [1.654, 2.018, 21.746], [9.49, 7.268, 22.85], [9.362, 9.029, 19.399], [5.534, 5.517, 23.223], [1.373, 3.722, 17.649], [4.238, 7.266, 22.853], [5.489, 3.767, 21.268], [7.889, 2.071, 17.852], [2.478, 7.641, 14.114], [6.495, 10.686, 17.656], [3.092, 9.018, 23.275], [7.392, 8.837, 15.832], [0.285, 2.019, 23.218], [4.131, 8.965, 19.436], [9.089, 10.732, 17.471], [7.423, 1.916, 15.871], [-0.058, 3.817, 19.104], [2.765, 10.768, 21.463], [8.014, 10.769, 21.466], [5.533, 9.018, 23.228], [0.215, 10.515, 15.954], [6.503, 3.736, 17.533], [3.706, 10.76, 17.717], [9.073, 3.755, 17.434], [1.294, 7.144, 17.545], [5.588, 7.425, 15.854], [6.497, 7.3, 17.719], [3.139, 10.458, 14.413], [7.868, 5.59, 17.784], [5.585, 3.157, 15.711], [8.833, 4.144, 14.742], [4.752, 1.454, 15.383], [7.609, 1.407, 12.238], [4.905, 9.184, 15.244], [6.633, 2.024, 19.546], [6.308, 10.613, 15.647], [7.493, 5.899, 15.654], [10.085, 8.795, 15.101], [8.582, 7.512, 14.703], [1.251, 1.13, 14.855]]}, "run_times": ["melt and quench of 2 cells with the learned potential PET-MAD, 64 runs (164 atoms): 1,986 to 5,424 s each on 4 vCPUs (AMD EPYC, Intel Xeon).", "r²SCAN relaxation, 128 runs (164 atoms): 110 to 802 s each on 16 vCPUs (AMD EPYC, Intel Xeon).", "HSE06 single point, 4 runs (164 atoms): 373 to 626 s each on 16 vCPUs (AMD EPYC, Intel Xeon)."]}